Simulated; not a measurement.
{"formula": "RbCr(SeO4)2", "space_group": "P-3", "property": "Bader charges", "method": {"name": "r²SCAN, with Bader's analysis of the density", "program": "our DFT code", "known_error": "In our tests on over 100 crystals, our DFT code's and VASP's mean charges of an element differed by 0.01 e in the median, and by about 0.3 e at most, in perchlorates, where our DFT code's match a calculation with all the electrons."}, "notes": ["A Bader charge is not an oxidation state: in a salt it's usually smaller, and in an alloy it also counts how the atoms share the space.", "Our own script averages the atoms' charges, and gives any maximum of the density on a bond between two like atoms of a non-metal or metalloid to those atoms.", "The remaining notes are on the crystal's structure and ground state.", "r²SCAN can choose the wrong magnetic order, or give one to a crystal that really has none."], "caution": "The crystal's structure or ground state is in some doubt; see the notes after the results.", "structure": {"cell": {"a": 4.957, "c": 8.599}, "sites": [["Rb", "1a", 0, 0, 0], ["Cr", "1b", 0, 0, 0.5], ["Se", "2d", "1/3", "2/3", 0.3017], ["O", "2d", "1/3", "2/3", 0.1136], ["O", "6g", 0.0336, 0.3341, 0.3627]], "relaxed_in": "r²SCAN", "starting_structure": "a calculated one, made by putting other elements into a structure from the Materials Project or the Crystallography Open Database and relaxing it with the learned potential PET-OMat"}, "values": {"mean_charges_e": {"Rb": 0.91, "Cr": 1.97, "Se": 2.99, "O": -1.11}, "mean_basin_volumes_Å3": {"Rb": 27.2, "Cr": 7.6, "Se": 8.3, "O": 15.8}}, "ground_state": {"method": "r²SCAN", "program": "our DFT code", "energy_above_hull_meV_per_atom": 0, "magnetic_order": "antiferromagnetic"}, "notes_on_the_results": {"notes": ["The basins leave out 3% of the cell, where the density is under 0.001 electrons per bohr³.", "The remaining notes are on the crystal's structure and ground state.", "Without a U, the gap in r²SCAN of a compound with moments on an open d shell can be several times too narrow."]}, "run_times": {"this_property": ["Our DFT code, r²SCAN single point with Bader charges (24 atoms, 144 k-points, spin-polarised): 66 s on 16 vCPUs (Intel Xeon)."]}}